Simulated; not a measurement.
{"formula": "La4Se3", "space_group": "R-3m", "property": "one free layer's structure and bands, and the energy to peel it off the crystal", "method": {"name": "r²SCAN+rVV10", "program": "dft", "known_error": "Layers with moments or a Hubbard U are all but untested against measurement, and in our tests of r²SCAN+rVV10 on others its exfoliation energies lay within the wide scatter of measurements for three crystals and 35% under the one measurement for a fourth, and of gapless layers only graphene has been compared, whose work function it put 0.3 eV too low."}, "notes": ["The layer's values leave out spin–orbit coupling.", "The free layer keeps the order of spins that it has within the crystal, and no other was tried.", "r²SCAN can give a metal moments that the real one lacks, so the layer's may be false, and so may the bands that it has with them.", "The layer was relaxed with about 14 Å of vacuum between its images, keeping its symmetry, and wasn't tested for distortions or unstable vibrations. Its cell is converged to about 0.3% by its stress, with any steps made between relaxations in fixed cells.", "The space group and the ground state are the bulk crystal's, as are the sizes of the errors in the later notes, though their warnings about the method hold for the layer too."], "caution": "Some of these results are doubtful; see the notes after them.", "values": {"exfoliation_energy_meV_per_Å2": 90.8, "exfoliation_energy_meV_per_atom": 200, "exfoliation_energy_from_a_better_stacking_meV_per_Å2": 97.7, "layer_band_gap_eV": 0.0, "layer_states_at_fermi_level_per_eV_per_atom": 0.41, "layer_work_function_eV": 3.13, "layer_magnetic_order": "antiferromagnetic", "layer_thickness_between_outermost_nuclei_Å": 10.65, "layer_strain_when_freed_percent": -0.3, "layer_spacing_in_the_crystal_Å": 14.04, "shortest_contact_between_layers_Å": 4.08}, "structure": {"free_layer": {"layer_group_in_its_standard_setting": "p-3m1", "cell": {"a": 4.211, "b": 4.211, "gamma": 120.0}, "columns": ["element", "x", "y", "height_Å", "moment_within_its_sphere_μB"], "atoms": [["La", 0.0, 0.0, -5.324, -0.29], ["La", 0.6667, 0.3333, -1.843, 0.04], ["La", 0.3333, 0.6667, 1.843, -0.04], ["La", 0.0, 0.0, 5.324, 0.29], ["Se", 0.3333, 0.6667, -3.609, -0.01], ["Se", 0.0, 0.0, 0.0, 0.0], ["Se", 0.6667, 0.3333, 3.609, 0.01]], "relaxed_in": "r²SCAN+rVV10"}, "bulk_crystal": {"cell": {"a": 4.222, "c": 42.108}, "sites": [["La", "6c", 0, 0, 0.1278], ["La", "6c", 0, 0, 0.3769], ["Se", "3a", 0, 0, 0], ["Se", "6c", 0, 0, 0.2479]], "relaxed_in": "r²SCAN+rVV10", "starting_structure": "a calculated one from the Alexandria database"}}, "ground_state": {"method": "r²SCAN+rVV10", "program": "dft", "energy_above_hull_meV_per_atom": 74, "magnetic_order": "antiferromagnetic"}, "notes_on_the_results": {"notes": ["By an estimate from runs of rigid layers, the crystal would gain 6.9 meV/Å² by sliding its layers to another stacking.", "The shortest contact between the crystal's layers is La–La, which may be partly a chemical bond, unlike those in the van der Waals crystals of our tests.", "The remaining notes are on the crystal's structure and ground state.", "Only some starts reach its moments, and DFT often gives such a metal moments that the real one lacks, so this one's may not be real."]}, "run_times": {"this_property": ["r²SCAN+rVV10 single point, 7 runs (7 atoms, spin-polarised): from 17 s (169 k-points, cell with vacuum) to 3.0 min (845 k-points) on 16 vCPUs (AMD EPYC), summing to 9.1 min.", "r²SCAN+rVV10 relaxation in a fixed cell, 3 runs (7 atoms, 169 k-points, spin-polarised, cell with vacuum, 4 steps): 25 to 26 s each on 16 vCPUs (AMD EPYC), summing to 76 s.", "r²SCAN+rVV10 single point with band energies (7 atoms, 169 k-points, bands at 100 k-points, spin-polarised, cell with vacuum): 29 s on 16 vCPUs (AMD EPYC).", "Together these used 2.9 vCPU-hours."]}}